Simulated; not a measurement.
{"formula": "CaGeSeO6", "space_group": "P-31c", "property": "effective masses", "method": {"name": "r²SCAN without spin–orbit coupling or phonons, as the bare bands' conductivity masses, averaged over each edge's carriers at 300 K", "program": "The DFT code and BoltzTraP2 26.3.1", "known_error": "We have no test on bands as narrow as its holes', whose masses depend strongly on the functional, and whose real carriers often hop as small polarons, while in our tests the electrons' masses of 12 semiconductors were 8% off HSE06's."}, "notes": ["A carrier's mass is the harmonic mean over directions.", "The distance to the next band is the least at one k-point, among the states within 0.1 eV of the edge.", "Coordinates of k are in the reciprocal axes of the conventional cell.", "The remaining notes are on the crystal's structure and ground state.", "The gap in r²SCAN is typically 20 to 30% too narrow, by our tests."], "structure": {"cell": {"a": 4.873, "c": 10.151}, "sites": [["Ca", "2b", 0, 0, 0], ["Ge", "2c", "1/3", "2/3", 0.25], ["Se", "2d", "2/3", "1/3", 0.25], ["O", "12i", 0.0133, 0.3826, 0.6485]], "relaxed_in": "r²SCAN", "starting_structure": "a calculated one from the Alexandria database"}, "values": {"electron_mass_mₑ": 0.65, "electron_masses_by_direction_mₑ": {"in the ab plane": 0.57, "along c": 0.9}, "electron_density_of_states_mass_mₑ": 0.63, "effective_density_of_conduction_states_at_300_K_per_cm3": 1.3e+19, "conduction_bottom_at": "Γ", "distance_to_the_next_conduction_band_eV": 0.38, "hole_mass_mₑ": 8.3, "hole_masses_by_direction_mₑ": {"in the ab plane": 9.5, "along c": 6.6}, "hole_density_of_states_mass_mₑ": 24, "effective_density_of_valence_states_at_300_K_per_cm3": 2.9e+21, "valence_top_at": "near k = (0.2, 0.2, 0.19)", "distance_to_the_next_valence_band_eV": 0.0}, "ground_state": {"method": "r²SCAN", "program": "dft", "energy_above_hull_meV_per_atom": 83, "magnetic_order": "none"}, "run_times": {"this_property": ["r²SCAN single point with band energies, 2 runs (18 atoms, 75 k-points): 9 s (bands at 1 k-point) and 18 s (bands at 43 k-points) on 4 vCPUs (Intel Xeon).", "r²SCAN single point with band energies, 4 runs (18 atoms, 75 k-points): from 10 s (bands at 262 k-points) to 41 s (bands at 320 k-points) on 16 vCPUs (AMD EPYC), summing to 78 s.", "BoltzTraP2, band interpolation and Boltzmann transport (18 atoms, 9 bands, 518 irreducible k-points): 8 s on 4 vCPUs (AMD EPYC).", "Together these used 23 vCPU-minutes."]}}